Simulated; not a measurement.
{"property": "formation energy and charge levels of a defect in a 2D semiconductor or insulator", "host": "monolayer MoSi₂N₄ (MoSi₂N₄ type (α₁))", "formula": "MoSi2N4", "defect": "an adatom of F", "symbol": "F_ad", "series": ["Adatoms on monolayer MoSi₂N₄, with what is put in changing", "Monolayers with F as an adatom, with the host changing"], "method": "Plane-wave PAW DFT in our DFT code, on a free-standing monolayer that repeats only in its plane, with no symmetry and no vibrations. r²SCAN+rVV10 made 83 rough relaxations in a cell of 112 sites at one k-point, from different sites, remade bonds, random moves and net spins, and from the lowest neutral shapes among 120 relaxations in a learned potential. The search had no starts from the learned potential PET-MAD. In 3,051 other cases its starts gave a neutral form over 0.1 eV (4% of a typical gap) below the other first starts' in 1.0%, and such a form of another defect in 2.4%. That test covered only neutral states. r²SCAN+rVV10 relaxed the lowest few at each charge in the main cell of 252 sites at Γ, and HSE06, which has no dispersion here, relaxed the lowest few of those, and each charge's shape at the next. r²SCAN+rVV10 also tried HSE06's lowest. rev-vdW-DF2 relaxed only r²SCAN+rVV10's lowest, or failing that HSE06's. Each of these three functionals has its own lattice, which is held. Forces were brought under 0.025 eV/Å. The charges from −2 to +2 were tried. The screened hybrid is a single point on HSE06's structure. It is r²SCAN with a share of exact exchange that follows the sheet's calculated screening, from 10% at short range to 100% at long range. Spin–orbit coupling is only in the values that name it, which are single points with any moment along the normal. Each listed charge's lowest state in the main cell was tested by our DFT code's search for lower electronic states. A charged cell is corrected to a lone defect by our own form of the dielectric-slab correction (after Komsa and others, Phys. Rev. X 4, 031044), with r²SCAN+rVV10's static polarisabilities and the far atoms' potentials.", "lab_check_and_known_error": "This kind missed its lab check for levels, sites and ionisation energies, and passed it for the type of doping. The levels were measured by tunnelling in Mo and W dichalcogenides on substrates, while these sheets are free, and are themselves uncertain by 0.1 to 0.35 eV. With spin–orbit shifts added, HSE06's one-electron levels missed 21 measured depths by 0.30 eV on average (14% of the gap, against a mark of 10%), mostly by being shallower, and ordered 87% of clearly different pairs rightly. Its charge transition levels missed 12 by 0.29 eV (15%), the screened hybrid's by 0.27 (14%), and both ordered only 55% rightly. HSE06 had the measured type of doping in 24 of 26 cases, and the site, shape or spin in 10 of 14, some of them measured on thicker crystals, and two hosts' ionisation energies missed by 3% on average. Before doubtful measurements were set aside those were 25 of 29, 10 of 15 and, for three hosts, 6%. No formation energy was checked against a measurement. In r²SCAN+rVV10, and mostly in Mo and W dichalcogenides, a cell about twice as large moved formation energies and levels by 0.02 eV on average (under 1% of the mean energy or gap), though a shallow carrier's can move by 0.2. In that functional VASP repeated 49 formation energies to 0.02 eV on average (0.7% of their mean size), and 99 levels to under 0.01 eV (0.3% of the gap). In 59 cases from across this kind, a search with three times the starts found an HSE06 state that was over 0.1 eV lower (4% of a typical gap) at 10 of 195 charges, by up to 0.85 eV, though at none in a Mo or W dichalcogenide.", "definitions": "A defect counts as named while its guests stay near their sites and no other atom leaves its own by most of a bond. Other defects of the same atoms, such as swaps, weren't searched in full. Charge transition levels are thermodynamic, between the lowest shapes and spins found at each charge, and include the weakly screened energy of charging a sheet in vacuum. Of the band gaps, only the screened hybrid's and G₀W₀'s have that energy too, so a level just beyond another method's edge (a negative depth) can be inside a free sheet's gap. The screened hybrid's depths can be a few tenths of an eV too large, as its gap is mostly wider than G₀W₀'s and lacks spin–orbit coupling. A substrate or a dielectric would narrow the gap, and make donors and acceptors shallower. A carrier spreads over the cell if its mean weight on the outer half of the atoms is over 60% of that on all. A charge that is only such a carrier isn't counted, and a method that doesn't hold a charge has no value for its levels. A defect that is positive at mid-gap acts as a donor, and one that is negative as an acceptor, while a neutral one may still be a deep trap. There two charges are given where a level lies within 0.1 eV, and a neutral defect's spread carrier counts as given up. The screening length is 2π times the in-plane polarisability. One-electron levels are Kohn–Sham eigenvalues above that method's valence band, aligned by the far atoms with no charge correction. They're among the ten bands on either side of the last filled one, less those that spread over the cell. Without spin or spin–orbit coupling each holds two electrons. HSE06's solid reservoirs have r²SCAN+rVV10's cells, which are scaled to its own minimum unless they hold layers, chains or molecules. In a limit that is rich in one of the host's elements, the monolayer sets the other's, and no further compound is considered. A method in which the monolayer is unstable against its elements has no such limits. Heights count from the bent sheet, and nearest atoms are in Å from the defect's middle, with z along the normal. Moments are Hirshfeld's. A small v is a vacancy.", "notes": ["At the charge +2, r²SCAN+rVV10 didn't hold a further hole at the defect.", "At the charge -2, r²SCAN+rVV10 didn't hold a further electron at the defect."], "host_values": {"lattice_constants_Å": {"HSE06": [2.883], "r²SCAN+rVV10": [2.89], "rev-vdW-DF2": [2.903]}, "bonds_in_HSE06_Å": {"Si–N": [1.73, 1.74], "Mo–N": [2.07]}, "band_gap_eV": {"HSE06": 2.28, "screened hybrid": 2.85, "r²SCAN+rVV10": 1.9, "rev-vdW-DF2": 1.77, "r²SCAN+rVV10 with spin–orbit coupling": 1.9, "G₀W₀ from r²SCAN, on HSE06's structure": 2.65}, "valence_band_from_the_vacuum_eV": {"HSE06": -5.79, "screened hybrid": -6.03, "r²SCAN+rVV10": -5.47, "rev-vdW-DF2": -5.58, "r²SCAN+rVV10 with spin–orbit coupling": -5.47}, "static_screening_length_in_r²SCAN+rVV10_Å": 49.4, "formation_energy_eV_per_formula_unit": {"HSE06": -7.01, "r²SCAN+rVV10": -7.9, "rev-vdW-DF2": -7.17}}, "formation_energy_when_neutral_eV": {"from F₂ gas": {"HSE06": -2.28, "r²SCAN+rVV10": -2.63, "rev-vdW-DF2": -2.51}}, "energy_released_as_the_free_neutral_atom_joins_the_sheet_eV": {"HSE06": 3.05, "r²SCAN+rVV10": 3.49, "rev-vdW-DF2": 3.69}, "charge_with_the_Fermi_level_at_mid_gap": {"HSE06": "-1", "screened hybrid": "-1", "r²SCAN+rVV10": "-1", "rev-vdW-DF2": "-1"}, "charges_stable_within_the_gap": {"HSE06": [0, -1], "screened hybrid": [1, 0, -1]}, "charge_transition_levels": [{"transition": "(+1/0)", "from_the_vacuum_eV": {"HSE06": -5.95, "screened hybrid": -5.87, "r²SCAN+rVV10": -5.67, "rev-vdW-DF2": -5.77, "r²SCAN+rVV10 with spin–orbit coupling": -5.67}, "above_the_valence_band_eV": {"HSE06": -0.15, "screened hybrid": 0.16, "r²SCAN+rVV10": -0.2, "rev-vdW-DF2": -0.19, "r²SCAN+rVV10 with spin–orbit coupling": -0.2}, "below_the_conduction_band_eV": {"HSE06": 2.44, "screened hybrid": 2.69, "r²SCAN+rVV10": 2.1, "rev-vdW-DF2": 1.95, "r²SCAN+rVV10 with spin–orbit coupling": 2.1}}, {"transition": "(0/-1)", "from_the_vacuum_eV": {"HSE06": -5.01, "screened hybrid": -4.96, "r²SCAN+rVV10": -4.86, "rev-vdW-DF2": -4.99, "r²SCAN+rVV10 with spin–orbit coupling": -4.86}, "above_the_valence_band_eV": {"HSE06": 0.79, "screened hybrid": 1.07, "r²SCAN+rVV10": 0.61, "rev-vdW-DF2": 0.59, "r²SCAN+rVV10 with spin–orbit coupling": 0.61}, "below_the_conduction_band_eV": {"HSE06": 1.5, "screened hybrid": 1.78, "r²SCAN+rVV10": 1.29, "rev-vdW-DF2": 1.17, "r²SCAN+rVV10 with spin–orbit coupling": 1.29}}], "agreement_of_the_methods": "HSE06, r²SCAN+rVV10 and rev-vdW-DF2 agree on the sign of the formation energy from the elements, and span 0.35 eV, or 13% of the largest. HSE06, screened hybrid, r²SCAN+rVV10 and rev-vdW-DF2 agree on its charge at mid-gap. From the vacuum, the 4 functionals' (+1/0) levels span 0.28 eV, or 12% of HSE06's gap. From the vacuum, the 4 functionals' (0/-1) levels span 0.15 eV, or 7% of HSE06's gap.", "states": [{"charge": 1, "method": "HSE06", "net_spin_μB": 0, "structure": "One Si lies 1.06 Å outwards from a site of Si, with 1 F at 1.57 Å and 3 N at 1.74 Å. From it, that site's other neighbours are 1 N at 2.94 Å. One F lies 2.14 Å beyond the sheet's outer plane of atoms, in line with a site of Si along the normal, with 1 Si at 1.57 Å.", "Bader_charges_e": ["Si +3.24", "F -0.86"], "one_electron_levels_in_the_gap_eV": {"HSE06": ["0.35: empty, 52% on Mo, 42% on N, 6% on Si"], "r²SCAN+rVV10 with spin–orbit coupling": ["0.15 (×2): empty"]}, "charge_correction_eV": 1.03, "nearest_atoms": ["Si 0.00 0.00 4.02", "F 0.00 0.00 5.59", "N -1.44 -0.83 3.51", "N 0.00 1.67 3.51", "N 1.44 -0.83 3.51", "N 0.00 0.00 1.08", "Si 1.43 2.47 2.96", "Si 2.86 0.00 2.96", "Si 1.43 -2.47 2.96", "Si -1.43 -2.47 2.96", "Si -2.86 0.00 2.96", "Si -1.43 2.47 2.96"]}, {"charge": 0, "method": "HSE06", "net_spin_μB": 1, "structure": "One Si lies 1.04 Å outwards from a site of Si, with 1 F at 1.58 Å and 3 N at 1.74 Å. From it, that site's other neighbours are 1 N at 2.90 Å. One F lies 2.14 Å beyond the sheet's outer plane of atoms, in line with a site of Si along the normal, with 1 Si at 1.58 Å.", "largest_moments_μB": ["N 0.26", "Mo 0.08", "Mo 0.08", "Mo 0.08"], "Bader_charges_e": ["Si +3.24", "F -0.87"], "one_electron_levels_in_the_gap_eV": {"HSE06": ["0.69: down, empty, 50% on N, 46% on Mo, 5% on Si"], "r²SCAN+rVV10 with spin–orbit coupling": ["0.30: empty"]}, "nearest_atoms": ["Si 0.00 0.00 4.01", "F 0.00 0.00 5.59", "N -1.45 -0.84 3.52", "N 0.00 1.67 3.52", "N 1.45 -0.84 3.52", "N 0.00 0.00 1.10", "Si 1.43 2.48 2.96", "Si 2.86 0.00 2.96", "Si -1.43 -2.47 2.96", "Si -2.86 0.00 2.96", "Si -1.43 2.48 2.96", "Si 1.43 -2.47 2.96"]}, {"charge": -1, "method": "HSE06", "net_spin_μB": 0, "structure": "One Si lies 0.98 Å outwards from a site of Si, with 1 F at 1.60 Å and 3 N at 1.74 Å. From it, that site's other neighbours are 1 N at 2.79 Å. One F lies 2.58 Å outwards from a site of Si, with 1 Si at 1.60 Å.", "Bader_charges_e": ["Si +3.23", "F -0.88"], "one_electron_levels_in_the_gap_eV": {"HSE06": ["0.28: filled, 52% on Mo, 43% on N, 6% on Si"], "r²SCAN+rVV10 with spin–orbit coupling": ["0.28 (×2): filled"]}, "charge_correction_eV": 1.17, "nearest_atoms": ["Si 0.00 0.00 3.95", "F 0.00 0.00 5.55", "N 1.46 -0.85 3.54", "N 0.00 1.69 3.54", "N -1.46 -0.85 3.54", "N 0.00 0.00 1.17", "Si -1.43 2.48 2.96", "Si 1.43 -2.47 2.96", "Si 2.86 0.00 2.96", "Si 1.43 2.48 2.96", "Si -2.86 0.00 2.96", "Si -1.43 -2.47 2.96"]}], "run_times": ["r²SCAN+rVV10 single point in our DFT code (112 atoms): 21 s on 4 vCPUs (AMD EPYC).", "r²SCAN+rVV10 rough relaxations of the search, up to eight in turn, in our DFT code, 14 runs (113 atoms): 111 to 10,287 s each on 4 vCPUs (AMD EPYC 9755).", "relaxations with a learned potential, and not DFT (113 atoms): 8 s on one shared H100.", "r²SCAN+rVV10 single point in our DFT code, 5 runs (252 to 253 atoms): 46 to 237 s each on 16 vCPUs (AMD EPYC, AMD EPYC 9755).", "r²SCAN+rVV10 relaxation in our DFT code, 5 runs (253 atoms): 126 to 457 s each on 16 vCPUs (AMD EPYC 9755, Intel Xeon 6975P-C).", "HSE06 single point in our DFT code (252 atoms): 15 s on one H200.", "HSE06 relaxation in our DFT code, 3 runs (253 atoms): 19 to 25 s each on one H100.", "HSE06 search for a lower electronic state in our DFT code, 3 runs (253 atoms): 59 to 115 s each on one H100.", "r²SCAN+rVV10 search for a lower electronic state in our DFT code, 3 runs (253 atoms): 575 to 983 s each on 16 vCPUs (AMD EPYC 9755).", "screened hybrid single point in our DFT code (252 atoms): 31 s on one H200.", "screened hybrid single point with a search for a lower electronic state in our DFT code, 3 runs (253 atoms): 56 to 142 s each on one H100.", "rev-vdW-DF2 single point in our DFT code (252 atoms): 52 s on 16 vCPUs (AMD EPYC).", "rev-vdW-DF2 relaxation with a search for a lower electronic state in our DFT code, 3 runs (253 atoms): 204 to 562 s each on 16 vCPUs (AMD EPYC 9755).", "r²SCAN+rVV10 spin–orbit single point in our DFT code (252 atoms): 25 s on one H200.", "r²SCAN+rVV10 spin–orbit single point with a search for a lower electronic state in our DFT code, 3 runs (253 atoms): 27 to 54 s each on one H100."]}